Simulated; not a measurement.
{"formula": "YFeC", "space_group": "Imma", "property": "electric field gradients and quadrupole couplings", "method": {"name": "r²SCAN", "program": "dft", "known_error": "In our tests on 74 crystals, none a known magnet or with a U, 83 quadrupole couplings lay typically 10% from the measured ones, but small ones can be far off, and in four salts with nearly degenerate d orbitals Fe's Mössbauer splittings were mostly 1.6 to 3 times too large."}, "notes": ["The gradients are for atoms at rest. Vzz is the tensor's principal value of largest size.", "The gradients are those of the magnetic state, whose order, uneven filling of the orbitals or slight distortion can give a site a gradient or an asymmetry that the structure's symmetry forbids. Where it makes a site's atoms differ, the largest is given.", "The remaining notes are on the crystal's structure and ground state.", "r²SCAN puts the magnetic metals Cr, Fe and Co too low in energy beside many of their compounds, so one that has been made can seem unstable, most of all where that element is among its competing phases.", "r²SCAN can give a metal moments that are too large, or that the real one lacks, and can choose the wrong order."], "caution": "Some of these results are doubtful; see the notes after them.", "values": {"sites": {"Y": {"Vzz_1e21_V_per_m2": -9.14, "asymmetry": 0.24}, "Fe": {"Vzz_1e21_V_per_m2": -8.83, "asymmetry": 0.02}, "C": {"Vzz_1e21_V_per_m2": -1.24, "asymmetry": 0.27, "Vzz_axis": "along a (towards a neighbouring Fe)"}}}, "structure": {"cell": {"a": 3.759, "b": 5.005, "c": 10.114}, "sites": [["Y", "4e", 0, 0.25, 0.1033], ["Fe", "4e", 0, 0.25, 0.6706], ["C", "4e", 0, 0.25, 0.8589]], "relaxed_in": "r²SCAN", "starting_structure": "a calculated one from the Alexandria database"}, "ground_state": {"method": "r²SCAN", "program": "dft", "energy_above_hull_meV_per_atom": 124, "magnetic_order": "antiferromagnetic"}, "notes_on_the_results": {"notes": ["By Löwdin's projections, C's p orbital along the axis of Vzz holds 1.22 electrons, and the two across it 1.17 each on average. These counts move charge from anions to cations, so they compare only between sites with like neighbours, and to about 0.03 electron. In our tests an imbalance of under 0.2 electron followed the gradient poorly.", "At Y and Fe, a coarser mesh of k-points may change the gradient by up to a quarter, or by 0.04 × 10²¹ V/m² where it is small.", "The remaining notes are on the crystal's structure and ground state.", "Another structure of this formula, one built by analogy with a form of YCoC, in space group P4_2/mmc, lies 92 meV per atom below the crystal."]}, "run_times": {"this_property": ["r²SCAN single point with electric field gradients, 2 runs (6 atoms, spin-polarised): 70 s (2,000 k-points) and 2.1 min (4,096 k-points) on 16 vCPUs (AMD EPYC).", "r²SCAN single point (6 atoms, 960 k-points, spin-polarised): 2.4 min on 4 vCPUs (AMD EPYC).", "Together these used 62 vCPU-minutes."]}}